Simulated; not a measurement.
{"formula": "EuCdGeSe4", "space_group": "Ama2", "property": "the gap in a hybrid made for molecules, with unscreened exchange at long range", "method": {"name": "a long-range corrected hybrid, starting from the crystal as relaxed in r²SCAN+rVV10", "program": "our DFT code", "settings": {"hybrid": "CAM-B3LYP"}, "run_in": "CAM-B3LYP", "as_run": ["Our DFT code calculated the crystal as relaxed in r²SCAN+rVV10, with no atom moved and in its magnetic order, in CAM-B3LYP, which has 19% exact exchange at short range and 65% at long range, with parameters fitted to molecules."], "in_general": "CAM-B3LYP (Yanai et al., 2004) and LC-ωPBE (Vydrov and Scuseria, 2006) lack a crystal's screening. Spin–orbit coupling and zero-point motion are left out. Allowing for those, in our tests CAM-B3LYP's gaps were 1 to 3 eV too wide in semiconductors and main-group oxides, and LC-ωPBE's 4 to 5, reaching 5 and 7 with partly filled d shells. CAM-B3LYP was within about 1 eV in alkali halides and alkaline-earth fluorides. Our DFT code gives the levels and the moments. Our own scripts find the band edges, taking levels between the k-mesh's points from a like hybrid of shorter range.", "caveats": ["With divalent europium a hybrid's gap can depend on the code. In HSE06, on the same structures of 18 such crystals, VASP's gap was 6 to about 75% narrower than that of our DFT code, with a median of 13%. The difference was mostly about 0.2 eV, so it matters most in narrow gaps. Our DFT code is probably nearer to HSE06's own result, since its all-electron and PAW gaps agreed within 3% in three such crystals, though no independent code has confirmed that."]}, "notes": ["Our DFT code calculated the crystal as relaxed in r²SCAN+rVV10, with no atom moved and in its magnetic order, in CAM-B3LYP, which has 19% exact exchange at short range and 65% at long range, with parameters fitted to molecules."], "structure": {"cell": {"a": 10.652, "b": 10.514, "c": 6.694}, "sites": [["Eu", "4a", 0, 0, 0], ["Cd", "4b", 0.25, 0.1705, 0.4407], ["Ge", "4b", 0.25, 0.282, 0.9879], ["Se", "4b", 0.25, 0.0869, 0.8042], ["Se", "4b", 0.25, 0.4388, 0.74], ["Se", "8c", 0.0714, 0.2711, 0.2011]], "relaxed_in": "r²SCAN+rVV10", "starting_structure": "a measured one from the Crystallography Open Database"}, "values": {"band_gap_by_CAM-B3LYP_in_eV": 4.5}, "notes_on_the_results": {"notes": ["Band gap (CAM-B3LYP): 4.50 eV, direct. That is in the zone of the magnetic cell, which is twice as large as the crystal's primitive cell and folds its bands. r²SCAN+rVV10's own gap is 0.16 eV, and direct. With divalent europium this gap depends on the code: VASP's is usually narrower than our DFT code's.", "Moments in CAM-B3LYP: Eu 6.92 (6.85 before) μB, with a net moment of 0.00 μB per formula unit."]}, "run_times": {"this_calculation": ["Our DFT code, CAM-B3LYP single point (28 atoms, 9 k-points, spin-polarised): 8.6 min on 32 vCPUs (AMD EPYC).", "Our DFT code, double-range-separated hybrid single point with band energies (28 atoms, 9 k-points, bands at 5 k-points, spin-polarised): 15 min on 32 vCPUs (Intel Xeon).", "Together these used 13 vCPU-hours."]}}